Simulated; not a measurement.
{"material": "A free film of β (C2/m) Ga2O3 with (001) faces, 6 layers of cations thick, in a 2×1 cell, at its crystal's own lattice, with 2 × (H2O taken up) on each face of the cell", "series": ["A free film of β (C2/m) Ga2O3 with (001) faces, 6 layers of cations thick, in a 2×1 cell, at its crystal's own lattice, with n × (H2O taken up) on each face of the cell. What changes is the number n.", "A free film of β (C2/m) Ga2O3 with (001) faces, 6 layers of cations thick, in a 2×1 cell, at its crystal's own lattice, with both faces ended alike. What changes is the ending."], "method": "Plane-wave PAW DFT in VASP 6.6.1, with static nuclei and a 600 eV cutoff, on a neutral periodic film of Ga24O40H8 with 14 Å of vacuum and a dipole correction. It was cut from the crystal's r²SCAN+rVV10 structure (indexed on a cell of 12.246, 3.042 and 5.813 Å at 90.0°, 103.8° and 90.0°), with a face of 6.084 × 6.309 Å at 76.0°. Energies are on a 3×3 k-mesh. Levels are on a 3×4 one with Γ, which can miss a band's edge, and so are HSE06's energies, as differences from r²SCAN+rVV10's. One-shot HSE06 is HSE06's energy and levels on r²SCAN+rVV10's orbitals, without self-consistency. There is no vibrational energy, substrate or electrode. The learned potential PET-MAD, with an electrostatic term of ours, relaxed 740 arrangements of a face on 2 cuts of the crystal, with the inside held, and then 60 whole films. With its steps, r²SCAN+rVV10 relaxed 3 structures, and this is the lowest that keeps the phase. The others ended +0.01 and +0.04 eV from it. No larger cell was searched, and no other phase unless the film fell into it. Its cations were cut only as they can be in the face's smallest cell. Every atom was free, with no symmetry. The other functionals' values are single points on that structure and on its crystal's. By our own marks, a film keeps its phase if at most a twentieth of its middle layers' bonds break, as few are new, and as vectors they lie within 0.35 Å of the crystal's on average. A bond that moves by over 1.2 Å counts as broken.", "known_errors": ["r²SCAN+rVV10's adsorption energies of water, with no vibrations, against 10 heats measured on oxides' powders: 39% off on average (our mark is 25%), and 10 are too large in size; the changes between them are 59% off (mark 50%), and 26 of 33 go the right way. This missed our marks.", "r²SCAN+rVV10's adsorption energies of water and ammonia, with no vibrations, against 6 from thermal desorption off single faces of TiO2 and MgO: 24% off on average (our mark is 25%), and 5 are too large in size; the changes between them are 40% off (mark 50%), and 6 of 6 go the right way. This met our marks.", "r²SCAN+rVV10's surface energies with water, against 7 measured on powders: 62% off on average (our mark is 25%), and 0 are too large in size; the changes between them are 92% off (mark 50%), and 13 of 17 go the right way. This missed our marks.", "The crystals' ionisation energies in HSE06, one-shot or self-consistent, against 9 from photoemission on oxides and GaN: 7% off on average (our mark is 10%), and 3 are too large in size; the changes between them are 71% off (mark 50%), and 24 of 27 go the right way. This missed our marks.", "A search with twice the effort, from another seed, found a lower form, by over 0.02 J/m², in 3 of 34 films with an ending or moved ions that keep their phase. The largest gain was 0.09 J/m², or 8% of their mean surface energy.", "The records give the forms so found, but a film with no such start may have missed as much.", "With hydrogen on the faces, the levels depend on which of several nearly tied arrangements is lowest. In 33 of our first 94 watered films with several forms, those within 0.1 eV of each other differed by over 0.5 eV in the vacuum's step, and by up to 1.9 eV, or 30% of an ionisation energy.", "In PBEsol, Quantum ESPRESSO's energies for each area differ from VASP's by 1.1% on average, in 82 of our bare films.", "On average over the 11 of our bare Ga2O3 films that had both, one-shot HSE06 differs from self-consistent HSE06 by 0.3% in the energy for each area, +0.09 eV (+1.2%) in the ionisation energy and +0.02 eV (+0.5%) in the gap."], "thickness_at_the_crystal's_density_nm": 1.69, "r²SCAN+rVV10_phase": "Of the 52 bonds that its middle has as cut, it has broken 0, and it has made 0 new. As vectors they lie 0.00 Å from the crystal's. The coordination there is 4.9. So it keeps its phase.", "energies": {"about": "The film's energy over that of its crystal and the gases, for the area of its two faces, so it's their mean. The cell takes up 4 H2O, as free molecules at 0 K.", "surface_energy_J_per_m2": {"r²SCAN+rVV10": -0.112, "r²SCAN": -0.198, "PBEsol": -0.233, "LDA": -0.393, "one-shot HSE06": -0.18}, "the_compound's_usual_phase": "β (C2/m)", "the_film's_energy_over_that_phase's_crystal_and_the_gases_meV_per_cation": {"r²SCAN+rVV10": -21.7, "r²SCAN": -38.4, "PBEsol": -45.1, "LDA": -76.2, "one-shot HSE06": -34.8}, "coverage": "5.37 × (H2O taken up) per nm²", "energy_of_the_change_from_the_bare_film_eV": {"for": "each (H2O taken up)", "r²SCAN+rVV10": -1.983, "r²SCAN": -1.811, "PBEsol": -1.702, "LDA": -2.14, "one-shot HSE06": -1.567, "methods_agree_on_the_sign": "yes"}}, "r²SCAN+rVV10_stress": {"about": "The film's stress beyond its crystal's, as the mean of its two faces. It's positive where a face would shrink, and x is along the cell's first axis.", "surface_stress_N_per_m": {"xx": -0.42, "yy": -0.67, "xy": 0.6}}, "levels_eV": {"the_top's_vacuum_over_the_bottom's": {"r²SCAN+rVV10": 0.0, "r²SCAN": 0.0, "PBEsol": 0.0, "LDA": 0.0}, "about_the_edges": "Against the vacuum beside each face. The film's own edges are its last filled and first empty levels, wherever in the film they lie. The crystal's edges are those of the bulk, placed by the mean potential at the middle layers' cations, so they leave out surface states and confinement.", "the_film's_own_edges": {"r²SCAN+rVV10": {"top": {"ionisation_energy": 7.07, "electron_affinity": 3.8}, "bottom": {"ionisation_energy": 7.07, "electron_affinity": 3.8}, "gap": 3.27}, "one-shot HSE06": {"top": {"ionisation_energy": 7.92, "electron_affinity": 3.48}, "bottom": {"ionisation_energy": 7.92, "electron_affinity": 3.48}, "gap": 4.44}}, "the_crystal's_edges": {"r²SCAN+rVV10": {"top": {"ionisation_energy": 7.02, "electron_affinity": 4.08}, "bottom": {"ionisation_energy": 7.02, "electron_affinity": 4.08}, "gap": 2.94}, "one-shot HSE06": {"top": {"ionisation_energy": 7.87, "electron_affinity": 3.75}, "bottom": {"ionisation_energy": 7.87, "electron_affinity": 3.75}, "gap": 4.12}}, "change_in_the_crystal's_ionisation_energy_from_the_bare_film_as_the_faces'_mean": {"r²SCAN+rVV10": -1.45, "one-shot HSE06": -1.45, "methods_agree_on_the_sign": "yes"}}, "r²SCAN+rVV10_structure": {"about": "Coordinations are Hoppe's effective ones, with their weighted bond lengths. An anion's charge is Bader's, with its hydrogens'. A face's anions are those down to 1.2 Å under its outer layer of cations.", "space_group_within_0.05_A": "P-1", "its_cut_leaves_two_like_faces": true, "the_crystal": {"coordination": 4.9, "bond_A": 1.931, "bader_charge_e": 1.95, "anions": ["8 O on 3 cations at 1.89 Å, -1.30 e", "4 O on 4 cations at 2.01 Å, -1.31 e"]}, "layers_of_cations_from_the_top": {"coordination": [4.9, 4.9, 4.9, 4.9, 4.9, 4.9], "bond_A": [1.923, 1.931, 1.93, 1.93, 1.931, 1.923], "bader_charge_e": [1.96, 1.96, 1.96, 1.96, 1.96, 1.96]}, "spacings_between_them_A": [2.711, 2.93, 2.712, 2.93, 2.71], "their_changes_from_the_crystal's_percent": [-0.1, 0.0, -0.1, 0.0, -0.2], "each_face's_anions_and_any_foreign_ones_inside": {"top": ["2 O on 3 cations at 1.86 Å, -1.29 e", "2 O on 4 cations at 2.01 Å, -1.32 e", "2 OH on 1 cation at 1.83 Å, -0.66 e", "2 OH on 2 cations at 1.93 Å, -0.65 e"], "bottom": ["2 O on 3 cations at 1.86 Å, -1.29 e", "2 O on 4 cations at 2.01 Å, -1.32 e", "2 OH on 1 cation at 1.83 Å, -0.66 e", "2 OH on 2 cations at 1.93 Å, -0.65 e"]}, "cell_A": [[6.084, 0.0, 0.0], [1.521, 6.123, 0.0], [0.0, 0.0, 33.0]], "fractional_positions": {"H": "0.2772 0.2524 0.7878; 0.7773 0.2524 0.7878; 0.0277 0.9853 0.7574; 0.5277 0.9853 0.7574; 0.3522 0.5019 0.2426; 0.8523 0.5019 0.2426; 0.1027 0.2344 0.2122; 0.6028 0.2344 0.2122", "O": "0.6533 0.2326 0.7711; 0.1533 0.2326 0.7711; 0.5377 0.8691 0.7377; 0.0377 0.8691 0.7377; 0.3688 0.5208 0.7131; 0.8688 0.5208 0.7131; 0.7163 0.1396 0.6816; 0.2163 0.1396 0.6816; 0.0499 0.8018 0.6604; 0.5499 0.8018 0.6604; 0.8949 0.4230 0.6292; 0.3949 0.4230 0.6292; 0.7380 0.0505 0.6043; 0.2380 0.0505 0.6043; 0.0846 0.6644 0.5667; 0.5846 0.6644 0.5667; 0.9276 0.2922 0.5418; 0.4276 0.2922 0.5418; 0.7726 0.9123 0.5106; 0.2726 0.9123 0.5106; 0.1067 0.5759 0.4894; 0.6068 0.5759 0.4894; 0.9519 0.1959 0.4582; 0.4519 0.1959 0.4582; 0.7948 0.8236 0.4333; 0.2948 0.8236 0.4333; 0.1417 0.4372 0.3957; 0.6417 0.4372 0.3957; 0.4846 0.0646 0.3708; 0.9846 0.0646 0.3708; 0.8298 0.6857 0.3396; 0.3298 0.6857 0.3396; 0.6634 0.3478 0.3184; 0.1634 0.3478 0.3184; 0.0110 0.9666 0.2870; 0.5110 0.9666 0.2870; 0.3422 0.6183 0.2623; 0.8422 0.6183 0.2623; 0.2265 0.2546 0.2289; 0.7265 0.2546 0.2289", "Ga": "0.6590 0.3610 0.7216; 0.1590 0.3610 0.7216; 0.7957 0.8304 0.7024; 0.2957 0.8304 0.7024; 0.9729 0.1115 0.6394; 0.4729 0.1115 0.6394; 0.1041 0.5858 0.6203; 0.6041 0.5858 0.6203; 0.7184 0.1290 0.5505; 0.2184 0.1290 0.5505; 0.8497 0.6039 0.5316; 0.3497 0.6039 0.5316; 0.0296 0.8844 0.4684; 0.5296 0.8844 0.4684; 0.1611 0.3591 0.4495; 0.6611 0.3591 0.4495; 0.7753 0.9019 0.3796; 0.2753 0.9019 0.3796; 0.9069 0.3762 0.3606; 0.4069 0.3762 0.3606; 0.0841 0.6569 0.2976; 0.5841 0.6569 0.2976; 0.2207 0.1263 0.2784; 0.7207 0.1263 0.2784"}}, "notes_on_the_results": {"doubts": ["The bare film that its change counts from lies on another cut of the crystal, so that change includes rearranging the film from one cut to the other."]}, "run_times": ["a crystal's r²SCAN+rVV10 relaxation in VASP, with steps from PET-MAD (10 atoms): 616 s on 16 vCPUs (AMD EPYC).", "a search of the faces with the learned potential PET-MAD, 7 runs (30 to 72 atoms): 89 to 415 s each on 16 vCPUs (AMD EPYC).", "a film's r²SCAN+rVV10 relaxation in VASP, with steps from PET-MAD, 4 runs (30 atoms): 316 to 774 s each on 16 vCPUs (AMD EPYC, Intel Xeon).", "a film's r²SCAN+rVV10 relaxation in VASP, with steps from PET-MAD, 4 runs (72 atoms): 457 to 2,233 s each on 32 vCPUs (AMD EPYC, Intel Xeon).", "relaxations with the learned potential PET-MAD, 5 runs (30 to 72 atoms): 16 to 43 s each on 8 vCPUs (AMD EPYC, Intel Xeon).", "a film's single points in VASP, in r²SCAN+rVV10, r²SCAN, PBEsol and the LDA, with Bader's charges by critic2 (72 atoms): 2,834 s on 32 vCPUs (AMD EPYC).", "a film's one-shot HSE06 single point in VASP, after one in r²SCAN+rVV10 (72 atoms): 2,124 s on 32 vCPUs (Intel Xeon).", "a crystal's single points in VASP, in r²SCAN+rVV10, r²SCAN, PBEsol and the LDA, with Bader's charges by critic2, 2 runs (10 to 20 atoms): 281 to 655 s each on 16 vCPUs (AMD EPYC, Intel Xeon).", "a crystal's one-shot HSE06 single point in VASP, after one in r²SCAN+rVV10, 3 runs (10 to 20 atoms): 401 to 800 s each on 16 vCPUs (AMD EPYC).", "a film's single points in VASP, in r²SCAN+rVV10, r²SCAN, PBEsol and the LDA, with Bader's charges by critic2 (30 atoms): 1,220 s on 16 vCPUs (Intel Xeon).", "a film's one-shot HSE06 single point in VASP, after one in r²SCAN+rVV10 (30 atoms): 635 s on 16 vCPUs (AMD EPYC).", "a crystal's single points in VASP, in r²SCAN+rVV10, r²SCAN, PBEsol and the LDA, with Bader's charges by critic2 (10 atoms): 252 s on 8 vCPUs (AMD EPYC).", "a molecule's r²SCAN+rVV10 relaxation in VASP, and its single points in the other functionals (3 atoms): 457 s on 16 vCPUs (AMD EPYC)."]}